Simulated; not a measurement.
{"step": "CH3N(CH3)CH2C(CH3)O* → CH3N(CH3)CH2C(CH2)O* + H*", "face": "δ-Ni₂Si(100)", "about": "Part of a network of reactions for the thermal atomic layer deposition of Ni2Si on itself. The slab was cut from the crystal at rev-vdW-DF2's lattice (a = 5.016, b = 3.715, c = 7.040 Å), and is 6.9 Å thick, with its lowest 44% of atoms held and Ni outermost. In rev-vdW-DF2 it had the lowest surface energy, by only 1 to 3%, of 57 endings of 9 low-index faces that aren't polar, each in its smallest cell, at chemical potentials midway between those of the film's equilibria with its two neighbouring solids. In rev-vdW-DF2's tests of this slab with Cl, CO and an adatom, a finer k-mesh than the energies' moved an energy of adsorption by up to 0.007 eV (0.5%), a wider cell (where the site was the same) by 0.009 eV (0.7%), and more held layers by 0.07 eV (5.0%), where the percentages are of those energies' mean size. The film is taken to be this form of the crystal, though it may grow in another, or be amorphous.", "method": "Plane-wave PAW DFT in our DFT code. rev-vdW-DF2 made the structures and vibrations, from starts that learned potentials proposed, and r²SCAN+rVV10, optB88-vdW and RPBE are single points on those structures. optB88-vdW is close kin to rev-vdW-DF2, so their agreement shows little, and RPBE has no dispersion, so it binds large fragments too weakly. A star marks what is adsorbed. Each fragment is alone in its cell on a clean face, where a film that grows is crowded and rough. Energies are electronic, with no zero-point energy unless they say so. The slab is Ni48Si24, with its lowest 32 atoms held, in a cell of 1.05 nm² by 25 Å, with a dipole correction. Its k-mesh is 2×2 shifted for structures and 3×3 for energies, which are extrapolated from a Gaussian smearing of 0.2 eV. Each energy had a search for lower electronic states. rev-vdW-DF2's also tested for a magnet, and the other methods have spin only where it found one. Wavenumbers are with the slab held still, so by the reduced mass the stretch of a bond to one of its atoms is too low, by up to about half where that atom is much the lighter. Reactants and products are each at their lowest found, and apart, from runs that aren't among those timed here. Free molecules and solids were relaxed in rev-vdW-DF2 too, in cells and meshes of their own, and each method has one cutoff for them and the slab. Atoms count as bonded within 1.22 times the sum of their covalent radii plus 0.1 Å, and hollows of different stacking aren't told apart.", "search": "The learned potential PET-MAD began 18 scans and 40 guesses with the bonds half made, and refined the lowest, which it also tried at 24 other places. Another learned potential climbed from 32 copies of the lowest tops. DFT tried 1 of the lowest paths, and a lower one may exist. Moves between sites and conformers are taken to be faster than the step. One calculator jumped between all these structures, which is the likely cause of any warning on its trajectory's energy.", "known_errors": ["Against 15 barriers of small molecules on Ru, Rh, Ir and NiAl, derived from measurements (three are those of functionals that match molecular beams, one of them RPBE), the mean absolute error was 0.41 eV (46% of the mean size) in rev-vdW-DF2, 0.50 (55%) in r²SCAN+rVV10, 0.35 (39%) in optB88-vdW and 0.16 (18%) in RPBE. On average rev-vdW-DF2 put the 7 from the gas 0.56 eV (77%) too low, the 5 splittings on the surface 0.29 eV (31%) too low and the 3 recombinations 0.28 eV (22%) too high. In rev-vdW-DF2, 29 differences between them of over 0.2 eV (0.87 on average) were 58% off, and 86% had the right sign. So rev-vdW-DF2 missed our pass mark (0.2 eV and 25%, with differences under 50% off and 85% right in sign). RPBE met it. Trends between faces are barely tested. No measured case had a halogen, a precursor or a large ligand, or was on Mo or a silicide.", "A random 162 steps were searched again on PET-MAD alone, about three times as hard and from another seed. In rev-vdW-DF2 its top was over 0.1 eV lower (about 14% of a typical barrier) in 24, and that much higher in 11. Only 10 of the lower ones were converged saddles that lead to the products, and those were at most 0.5 eV lower.", "As a test of the program alone, VASP made r²SCAN+rVV10 single points on the same structures for 1099 steps of smaller fragments without spin. Its barriers differed from our DFT code's by a mean 0.004 eV (0.6% of their mean size), and by at most 0.03."], "outcome": "The top is a saddle that was converged on DFT's forces, with a negative curvature along its mode. DFT relaxations from its two sides gave the structures before and after it. Those could stop at 0.05 eV/Å, so either may be a shelf and no true minimum.", "top_above_the_reactants_eV": {"rev-vdW-DF2": 0.42, "r²SCAN+rVV10": 0.36, "optB88-vdW": 0.53, "RPBE": 0.71, "range": "0.35 eV, 69% of their mean size (0.17 eV without RPBE)"}, "top_above_the_free_molecule_eV": {"rev-vdW-DF2": -1.6, "r²SCAN+rVV10": -1.99, "optB88-vdW": -1.52, "RPBE": 0.18, "range": "2.17 eV, 164% of their mean size (0.47 eV without RPBE)", "signs": "differ, but only by RPBE's"}, "reaction_energy_eV": {"rev-vdW-DF2": -0.14, "r²SCAN+rVV10": -0.18, "optB88-vdW": -0.07, "RPBE": 0.12, "range": "0.30 eV, 235% of their mean size (0.11 eV without RPBE)", "signs": "differ, but only by RPBE's"}, "rates": {"about": "By transition-state theory, at kT/h over the highest in free energy of the top and the two sides, with no tunnelling, diffusion or count of equivalent paths. Where two fragments meet, a constant is per site, and is to be multiplied by both coverages. The adsorbate's atoms vibrate harmonically on a rigid slab, with imaginary modes and those under 50 cm⁻¹ raised to that, which understates the entropy of what is loosely bound.", "°C": [200, 300, 400], "forward": {"rev-vdW-DF2_zero_point_change_to_the_top_eV": -0.12, "rev-vdW-DF2_prefactor_over_the_top_at_300_°C_per_s": "9.9e+11", "log10_rate_constant_per_s": {"rev-vdW-DF2": [8.8, 9.4, 9.8], "r²SCAN+rVV10": [9.5, 9.9, 10.3], "optB88-vdW": [7.6, 8.4, 8.9], "RPBE": [5.8, 6.9, 7.6], "range": [3.7, 3.0, 2.7], "range_without_RPBE": [1.9, 1.5, 1.4]}}, "backward": {"rev-vdW-DF2_zero_point_change_to_the_top_eV": 0.0, "rev-vdW-DF2_prefactor_over_the_top_at_300_°C_per_s": "5.1e+12", "log10_rate_constant_per_s": {"rev-vdW-DF2": [6.8, 7.8, 8.6], "r²SCAN+rVV10": [7.0, 8.0, 8.7], "optB88-vdW": [6.3, 7.4, 8.2], "RPBE": [6.4, 7.5, 8.3], "range": [0.7, 0.6, 0.5], "range_without_RPBE": [0.7, 0.6, 0.5]}}, "from_the_gas": {"about": "Of an ideal gas that is trapped at every collision, and then either leaves or takes this step, on 15 sites a nm².", "collisions_per_site_and_s_at_10_Pa": [8000.0, 7300.0, 6700.0], "log10_chance_per_collision": {"rev-vdW-DF2": [0.0, 0.0, 0.0], "r²SCAN+rVV10": [0.0, 0.0, 0.0], "optB88-vdW": [0.0, 0.0, 0.0], "RPBE": [-9.4, -9.1, -8.8], "range": [9.4, 9.1, 8.8], "range_without_RPBE": [0.0, 0.0, 0.0]}}}, "in_rev-vdW-DF2": {"apart": {"CH3N(CH3)CH2C(CH3)O*": "C to 1 Ni; O to 1 Ni; N to 1 Ni", "CH3N(CH3)CH2C(CH2)O*": "C to 1 Ni (×2); O to 1 Si; N to 1 Ni", "H*": "H to 2 Ni"}, "along_the_path": {"before": {"eV_against_the_top_on_the_structures_mesh": -0.26, "parting_C1–H4_Å": 1.15, "bonded": "C to 1 Ni (×2); O to 1 Si; N to 1 Ni"}, "top": {"eV_against_the_top_on_the_structures_mesh": 0.0, "parting_C1–H4_Å": 1.55, "bonded": "C to 1 Ni (×2); H to 1 Ni; O to 1 Si; N to 1 Ni"}, "after": {"eV_against_the_top_on_the_structures_mesh": -0.5, "parting_C1–H4_Å": 2.46, "bonded": "C to 1 Ni (×2); H to 2 Ni; O to 1 Si; N to 1 Ni"}}, "at_the_top": {"bonds_to_the_slab_Å": {"C1–Ni(s)": [2.03], "H4–Ni(s)": [1.54], "C5–Ni(s)": [2.0], "O6–Si(s)": [1.73], "N10–Ni(s)": [2.04]}, "own_bonds_Å": {"C1–C5": 1.44, "C5–O6": 1.42, "C5–C7": 1.53, "C7–N10": 1.5, "N10–C11": 1.49, "N10–C15": 1.48}, "bader_charge_e": -0.83, "bader_charges_e": {"C1": -0.1, "C5": 0.38, "O6": -1.27, "C7": 0.3, "N10": -0.91, "C11": 0.29, "C15": 0.29}, "work_function_eV": {"clean": 4.95, "with_it": 3.77}, "d_band_centre_of_the_bonded_atoms_when_clean_eV": -1.34, "largest_move_of_a_slab_atom_Å": 0.33, "wavenumbers_cm-1": "923i 71 106 149 193 196 214 283 296 327 335 366 392 449 467 474 490 541 630 816 839 875 933 949 984 1005 1052 1083 1102 1152 1163 1213 1256 1285 1344 1386 1402 1411 1419 1430 1435 1442 1458 1778 2843 2885 2895 2994 3002 3006 3014 3042 3051 3086", "structure_Å": "C1 0.00 0.00 2.07; H2 -0.96 0.51 2.18; H3 0.72 0.23 2.86; H4 0.71 0.99 1.12; C5 -0.05 -1.36 1.59; O6 -1.32 -1.87 1.24; C7 0.81 -2.47 2.21; H8 0.61 -2.47 3.31; H9 0.42 -3.42 1.81; N10 2.29 -2.50 2.02; C11 2.79 -3.72 2.70; H12 2.55 -3.69 3.78; H13 2.32 -4.61 2.25; H14 3.87 -3.79 2.56; C15 2.95 -1.33 2.65; H16 2.66 -1.25 3.72; H17 4.04 -1.45 2.57; H18 2.68 -0.41 2.12; Ni(s) 0.49 -0.15 0.10; Si(s) -1.34 -1.80 -0.49; Ni(s) 2.83 -2.61 0.05"}}, "notes": ["No barrier was sought between the gas and its adsorbed state."], "run_times": ["a search for a fragment's poses with the learned potential PET-MAD (90 atoms): 588 s on 16 vCPUs (Intel Xeon).", "a search for a step's saddles with the learned potential PET-MAD (90 atoms): 1,142 s on 16 vCPUs (Intel Xeon).", "rev-vdW-DF2 search for a saddle and its ends in our DFT code, with the learned potential PET-MAD choosing the steps (90 atoms): 346 s on 16 vCPUs (AMD EPYC).", "rev-vdW-DF2 relaxation of a slab in our DFT code (72 atoms): 23 s on 16 vCPUs (AMD EPYC).", "rev-vdW-DF2 single point on a slab in our DFT code, with a search for lower electronic states, 3 runs (72 to 90 atoms): 17 to 320 s each on 16 vCPUs (AMD EPYC).", "r²SCAN+rVV10 single point on a slab in our DFT code, with a search for lower electronic states, 2 runs (72 to 90 atoms): 100 to 295 s each on 16 vCPUs (AMD EPYC, Intel Xeon).", "optB88-vdW single point on a slab in our DFT code, with a search for lower electronic states, 2 runs (72 to 90 atoms): 37 to 99 s each on 16 vCPUs (AMD EPYC, Intel Xeon).", "RPBE single point on a slab in our DFT code, with a search for lower electronic states, 2 runs (72 to 90 atoms): 30 to 88 s each on 16 vCPUs (AMD EPYC, Intel Xeon).", "searches for saddles and their ends with a learned potential, and not DFT (90 atoms): 22 s on one shared H100.", "rev-vdW-DF2 force constants of an adsorbate by finite differences in our DFT code, 3 runs (90 atoms): 548 to 682 s each on 16 vCPUs (AMD EPYC, Intel Xeon)."]}